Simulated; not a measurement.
{"material": "perovskite CaTiO₃ with 2 Sn for Ti in 8 formula units, with its cations in a quasi-random order, stress-free", "wanted": "its permittivity, soft modes and gap, as a capacitor's dielectric", "series": ["perovskite ATiO₃ with 2 Sn for Ti in 8 formula units, with its cations in a quasi-random order, stress-free: A changes", "perovskite CaTiO₃ with 2 M for Ti in 8 formula units, with its cations in a quasi-random order, stress-free: M changes", "perovskite CaTiO₃ with n times 1 Sn for Ti, with its cations in a quasi-random order, stress-free: the share changes"], "method": "Plane-wave PAW DFT in VASP 6.6.1 (a patched build, r10), at 0 K and without spin, in a neutral periodic cell, Ca₈Ti₆Sn₂O₂₄. It has a cutoff of 600 eV, mostly the GW potentials, a correction for Pulay stress, and 8 k-points, moved a quarter of a step off Γ. Its cations' order is the one in that cell whose pair correlations are nearest to a random alloy's. The learned potential PET-MAD searched for distortions from 34 shaken starts, and PBEsol relaxed its lowest 2 minima and went on from the lowest. As the cell repeats, its added Sn atoms form endless rows of sites under 4 Å apart. Each functional relaxed the atoms and the lattice itself, and went on downhill wherever a vibration at Γ was unstable, alone or with a strain, whose stiffness was taken from the learned potential. So only distortions with this cell's period were tried. PBEsol then relaxed the cell again from forms in which some or all of its oppositely polarised chains of octahedra were made parallel. None ended in another form of this phase that was clearly lower. Force constants are by central differences: along all 117 directions in PBEsol, and along the soft and polar ones (17 in r²SCAN+rVV10 and 27 in the LDA) in the others, with PBEsol's between the rest. Optical permittivities and Born charges are by perturbation theory, which VASP doesn't have for meta-GGAs. So each permittivity that is labelled r²SCAN+rVV10 has that functional's structure and forces, but PBEsol's optical part and Born charges on that structure. For fields of 1 MV/cm, the atoms are relaxed at fixed strain under the field's forces on their zero-field Born charges, with the symmetry that the field leaves. Gaps are on a finer mesh through Γ. A hybrid's is for the r²SCAN+rVV10 structure, as PBEsol's gap there plus the hybrid's change from it on a coarse mesh. The dielectric-dependent hybrid is PBE0 with its share of exact exchange set to 1 over PBEsol's mean optical permittivity there.", "definitions": "Permittivities are relative and at fixed strain, for one domain with classical ions at 0 K, and have no part from moving walls, hopping defects or carriers. a, b and c are the conventional axes of the ideal perovskite structure, as this cell deforms them. Where it shears them, values along a, b and c are along the three perpendicular directions that lie nearest to them. A mean is a third of the trace. A numerical range is for every force constant being 0.1 eV/Å² stiffer or softer, and a permittivity is given as over a value where a direction that carries a dipole is too flat to resolve. The permittivity between two fields is the change in electric displacement over the change in field, each applied to the relaxed cell. An axis's soft mode is the lowest transverse vibration that gives at least a tenth of the ions' permittivity along it, or else the one that gives most. Where several give about a tenth, a slight change in the forces can change which that is. A negative frequency is an imaginary one. A polar distortion is one that allows a polarisation which the ions on their ideal sites wouldn't, and may be only a dopant's off-centring. Shifts are from the nearest ideal sites, less the anions' mean shift. Their polarisation has no part from the electrons, and includes that of the atoms that move around a dopant or vacancy, which isn't ferroelectricity. Space groups hold within 0.012 Å, and coordinations are Hoppe's effective ones. A cell's framework is the bonds of the cations on Ti's sites, up to 1.3 times each one's mean length. The cell counts as its phase while it keeps most of the ideal framework's bonds, gains few others, and keeps roughly its shape, so it may be tilted, distorted, or rebuilt around a dopant.", "known_errors": ["Against measurements, where the first method is judged by marks that were set beforehand. In these checks alone, a cell with any polar distortion counts as having a 1/ε of 0, since none of the measured crystals is ferroelectric.", "1/ε of titanates and KTaO₃ at room temperature, in r²SCAN+rVV10, PBEsol and the LDA: 5 values are off by a mean 46%, 61% and 32%, or with signs −43%, −61% and −12% (mark 20%). That misses. Scored again afterwards, with each polar cell's own permittivity: 5 values are off by a mean 36%, 42% and 32%, or with signs −33%, −41% and −12%.", "1/ε of rutile, titanates and BaZrO₃ under 50 K, in r²SCAN+rVV10, PBEsol and the LDA: 6 values are off by a mean 32%, 49% and 31%, or with signs −27%, −49% and −2.7% (mark 20%). That misses.", "1/ε between undoped oxides or their axes, in r²SCAN+rVV10, PBEsol and the LDA: 20 changes are off by 23%, 24% and 26% of their mean size (mark 50%); the sign is right in 20, 20 and 20 of 20 (mark 80%). That passes. Scored again afterwards, with each polar cell's own permittivity: 20 changes are off by 24%, 26% and 26% of their mean size; the sign is right in 20, 19 and 20 of 20.", "1/ε with doping or alloying, in rutile, perovskites and MgO, where Al in rutile has only a sign, in r²SCAN+rVV10, PBEsol and the LDA: 7 changes are off by 132%, 122% and 136% of their mean size (mark 50%); the sign is right in 8, 5 and 7 of 10 (mark 80%). That misses. Scored again afterwards, with each polar cell's own permittivity: 7 changes are off by 62%, 72% and 63% of their mean size; the sign is right in 8, 6 and 7 of 10.", "Whether a crystal, alloy or strained film is ferroelectric when cold, in r²SCAN+rVV10, PBEsol and the LDA: it's right in 17, 15 and 17 of 19 (mark 80%). That passes.", "SrTiO₃'s permittivity between ±1 MV/cm at room temperature, from a fit that is probably extrapolated, and which of two directions in rutile a field lowers more, in r²SCAN+rVV10, PBEsol and the LDA: 1 value is off by 39%, 54% and 17%, or with signs 39%, 54% and 17% (mark 30%); the sign is right in 1, 1 and 1 of 1 (mark 100%). That misses.", "Undoped oxides' soft modes at room temperature, in r²SCAN+rVV10, PBEsol and the LDA: 11 values are off by a mean 17%, 27% and 15%, or with signs −14%, −27% and −9% (mark 15%). That misses.", "Undoped oxides' lattice constants at room temperature, in r²SCAN+rVV10, PBEsol and the LDA: 12 values are off by a mean 0.2%, 0.3% and 1.2%, or with signs −0.2%, −0.3% and −1.2% (mark 0.5%). That passes.", "Undoped oxides' optical permittivity, which for the first method is PBEsol's on its structure, in r²SCAN+rVV10, PBEsol and the LDA: 7 values are off by a mean 15%, 16% and 15%, or with signs 15%, 16% and 15% (mark 10%). That misses.", "Undoped oxides' gaps, mostly optical ones, in HSE06, the dielectric-dependent hybrid, r²SCAN+rVV10, PBEsol and the LDA: 18 values are off by a mean 8%, 6%, 29%, 42% and 40%, or with signs −2.6%, 3.0%, −29%, −42% and −40% (mark 10%); 11 changes are off by 38%, 20%, 38%, 48% and 43% of their mean size (mark 50%); the sign is right in 10, 11, 10, 9 and 10 of 11 (mark 80%). That passes.", "Undoped CaTiO₃'s permittivity in r²SCAN+rVV10 is about 290 to 590 along its axes, against a measured 170 at room temperature (quoted by Železný and others).", "A ferroelectric cell's permittivity is that of one frozen domain. So a dopant or strain that makes it more polar can lower it here, and yet raise it at room temperature, by bringing the Curie point nearer. No such permittivity has a check against measurements.", "A finer k-mesh moved a soft mode's force constant by up to 0.1 eV/Å² in rutile, anatase and SrTiO₃, which is about 3% of a permittivity of 100, and 30% of one of 1,000. Equivalent axes can differ by as much. Four cases were repeated whole on finer meshes, which moved their gaps by under 1%.", "In the first 63 repeats in Quantum ESPRESSO, with other potentials, PBEsol's 1/ε differed by a median 3%. Soft crystals differed more: KTaO₃'s permittivity was about 330 here and 2,500 there, and BaO's 109 and 75.", "A doped cell is one arrangement, and not an average over them. So the arrangement, and the cell's shape, can decide the sign of a change, and of a trend with the share.", "The learned potential slightly favours polar forms. Of the first 135 cells that were searched again from another seed, two ended lower, by 1 and 4 meV per formula unit. "], "doubts": ["Some of these results are doubtful; see the notes after them."], "principal_static_permittivities": {"LDA": [164, 202, 403]}, "optical_permittivity_along_a_b_c": {"LDA": [5.58, 5.64, 5.71]}, "its_share_of_the_ions'_permittivity": {"LDA": [0.26, 0.69, 0.52]}, "gap_eV": {"LDA": 2.45, "HSE06": 4.09, "dielectric-dependent hybrid": 4.17}, "dielectric-dependent_hybrid's_share_of_exact_exchange": 0.179, "space_group": {"r²SCAN+rVV10": "P2_1, barely polar", "PBEsol": "P2_1, barely polar", "LDA": "P2_1, with a polar distortion"}, "a_b_c_A": {"LDA": [3.815, 3.807, 3.789]}, "angles_deg": {"LDA": [90.0, 90.0, 91.5]}, "volume_per_formula_unit_A3": {"LDA": 55.01}, "polarisation_of_the_ions'_shifts_by_formal_charges_uC_per_cm2": {"LDA": 1.2}, "changes": {"from": "perovskite CaTiO₃, stress-free", "the permittivity between fields of ±1 MV/cm along the most polarisable axis": {"LDA": -49.0, "methods_agree_on_the_sign": "yes"}, "the gap, in eV": {"LDA": 0.03, "HSE06": 0.12, "dielectric-dependent hybrid": 0.31, "methods_agree_on_the_sign": "yes"}}, "notes_on_the_results": {"doubts": ["In r²SCAN+rVV10 and PBEsol a vibration that carries a dipole is so soft that the static permittivity along b (the most polarisable axis in PBEsol) is uncertain by more than 20%.", "The functionals differ more than twofold on the static permittivity along b (the most polarisable axis in PBEsol).", "In the LDA the cell is polar, so its permittivity may be a frozen ferroelectric's, and far from that at room temperature."]}, "run_times": ["a search with the learned potential PET-MAD, 3 runs (20 to 40 atoms): 67 to 193 s each on 16 vCPUs (AMD EPYC).", "PBEsol relaxation in VASP, 12 runs (40 atoms): 310 to 1,382 s each on 32 vCPUs (AMD EPYC, Intel Xeon).", "PBEsol forces on displaced atoms in VASP, 7 runs (40 atoms): 1,474 to 2,479 s each on 32 vCPUs (AMD EPYC).", "r²SCAN+rVV10 relaxation in VASP (40 atoms): 1,067 s on 32 vCPUs (AMD EPYC).", "PBEsol permittivity and Born charges by perturbation theory in VASP, 2 runs (40 atoms): 1,491 to 1,979 s each on 32 vCPUs (AMD EPYC, Intel Xeon).", "r²SCAN+rVV10 forces on displaced atoms in VASP, 4 runs (40 atoms): 874 to 1,312 s each on 32 vCPUs (AMD EPYC, Intel Xeon).", "r²SCAN+rVV10 relaxation under constant forces in VASP, 2 runs (40 atoms): 1,290 to 1,800 s each on 32 vCPUs (AMD EPYC).", "PBEsol relaxation under constant forces in VASP (40 atoms): 768 s on 32 vCPUs (AMD EPYC).", "LDA relaxation in VASP (40 atoms): 945 s on 32 vCPUs (AMD EPYC).", "LDA forces on displaced atoms in VASP, 4 runs (40 atoms): 966 to 1,439 s each on 32 vCPUs (AMD EPYC, Intel Xeon).", "LDA permittivity and Born charges by perturbation theory in VASP (40 atoms): 4,511 s on 32 vCPUs (AMD EPYC).", "LDA relaxation under constant forces in VASP (40 atoms): 551 s on 32 vCPUs (Intel Xeon).", "r²SCAN+rVV10 levels on a fine mesh in VASP (40 atoms): 1,024 s on 32 vCPUs (AMD EPYC).", "PBEsol levels on a fine mesh in VASP, 2 runs (40 atoms): 380 to 549 s each on 32 vCPUs (AMD EPYC, Intel Xeon).", "LDA levels on a fine mesh in VASP (40 atoms): 571 s on 32 vCPUs (AMD EPYC).", "HSE06 single point in VASP, 3 runs (20 to 40 atoms): 344 to 845 s each on 32 vCPUs (AMD EPYC, Intel Xeon).", "dielectric-dependent hybrid single point in VASP (40 atoms): 929 s on 32 vCPUs (AMD EPYC).", "PBEsol relaxation in VASP, 4 runs (20 atoms): 103 to 178 s each on 16 vCPUs (AMD EPYC, Intel Xeon).", "PBEsol forces on displaced atoms in VASP, 4 runs (20 atoms): 582 to 704 s each on 16 vCPUs (AMD EPYC, Intel Xeon).", "r²SCAN+rVV10 relaxation in VASP, 2 runs (20 atoms): 630 to 691 s each on 16 vCPUs (AMD EPYC).", "PBEsol permittivity and Born charges by perturbation theory in VASP, 2 runs (20 atoms): 832 to 872 s each on 16 vCPUs (AMD EPYC).", "r²SCAN+rVV10 forces on displaced atoms in VASP, 5 runs (20 atoms): 498 to 1,066 s each on 16 vCPUs (AMD EPYC, Intel Xeon).", "LDA relaxation in VASP, 2 runs (20 atoms): 141 to 183 s each on 16 vCPUs (AMD EPYC, Intel Xeon).", "LDA forces on displaced atoms in VASP, 3 runs (20 atoms): 151 to 623 s each on 16 vCPUs (AMD EPYC).", "PBEsol levels on a fine mesh in VASP, 2 runs (20 atoms): 107 to 136 s each on 16 vCPUs (Intel Xeon)."]}